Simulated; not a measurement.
{"formula": "Rb6OCl4", "space_group": "R-3c", "property": "relaxed structure and formation energy", "method": {"name": "r²SCAN+rVV10", "program": "dft", "known_error": "On compounds with a large volume per atom in our tests, it missed measured formation enthalpies by 0.06 eV per atom and volumes by 1.7% on average. Its competing phases and elements may have used one too. Put on one zero, their energies agreed within 0.13 meV per atom in nine of ten, but about one magnetic run in fifty ended in another state."}, "notes": ["A learned potential took the relaxation's first steps, and DFT finished it. No distortion of lower symmetry was looked for, except any that an order of spins or orbitals brings, so the crystal may be unstable against one.", "The hull is built from a list of measured and predicted phases of these elements, in the same method. Most of those were relaxed by a learned potential and then loosely by DFT, which in a few left the potential's cell as it was.", "A label such as Cl1 counts that element's sites, in the structure's order.", "The formation energy is relative to bcc Rb, O₂ molecules and Cl₂ molecules.", "Our list of phases has no other structure of this formula, so none was compared.", "The gap in r²SCAN+rVV10 is typically 20 to 30% too narrow, by our tests."], "structure": {"cell": {"a": 12.431, "c": 15.782}, "sites": [["Rb", "36f", 0.0297, 0.1879, 0.4008], ["O", "6b", 0, 0, 0], ["Cl", "6a", 0, 0, 0.25], ["Cl", "18e", 0.3771, 0, 0.25]], "relaxed_in": "r²SCAN+rVV10", "before_relaxation": {"source": "a calculated one from the Materials Project", "space_group": "R-3c", "cell": {"a": 12.646, "c": 15.878}, "sites": [["Rb", "36f", 0.0288, 0.1857, 0.4007], ["O", "6b", 0, 0, 0], ["Cl", "6a", 0, 0, 0.25], ["Cl", "18e", 0.3747, 0, 0.25]]}}, "values": {"formation_energy_eV_per_atom": -1.976, "energy_above_hull_meV_per_atom": 0, "cohesive_energy_eV_per_atom": 3.17, "band_gap_eV": 2.11, "gap_is_direct": true, "least_direct_gap_eV": 2.11, "density_g_per_cm3": 3.16, "volume_Å3_per_atom": 32.0, "magnetic_order": "none", "dimensions_of_bonding": 3, "is_polar": false, "nearest_neighbours_Å": {"Rb–O": 2.68, "Rb–Cl": 3.22}, "neighbours": {"Rb": "1 O at 2.68 Å and 5 Cl at 3.22 to 3.49 Å [RbOCl₅ octahedron, angles 83 to 106°]", "O": "6 Rb at 2.68 Å", "Cl1": "6 Rb at 3.22 Å", "Cl2": "8 Rb at 3.34 to 3.49 Å"}, "shortest_distances_of_other_pairs_Å": {"Rb–Rb": 3.77}, "lowest_mixture_of_other_formulas": [{"formula": "RbCl", "space_group": "Pm-3m", "share_of_atoms": 0.545, "formation_energy_eV_per_atom": -2.282, "structure_is_from": "the Materials Project"}, {"formula": "Rb3OCl", "space_group": "Pnma", "share_of_atoms": 0.455, "formation_energy_eV_per_atom": -1.596, "structure_is_from": "the Materials Project"}], "energy_above_that_mixture_meV_per_atom": -6}, "notes_on_the_results": {"notes": ["The RbCl in the mixture lies 5 meV per atom below its usual form, which is in space group Fm-3m (COD 9009736).", "The relaxed crystal is itself among the listed phases, one from the Materials Project, and the Materials Project or the COD lists a sample in its space group.", "No moments survive from a start with parallel spins.", "The band gap is direct, at Γ."]}, "run_times": {"relaxation_and_ground_state": ["The learned potential PET-MAD, first guess at the structure, which DFT may not use (22 atoms): 16 s on 4 vCPUs (AMD EPYC).", "r²SCAN+rVV10 single point, 2 runs (22 atoms): 10 s (3×3×3 k-mesh, spin-polarised) and 11 s (54 k-points) on 16 vCPUs (AMD EPYC).", "r²SCAN+rVV10 relaxation (22 atoms, 3×3×3 k-mesh, 4 steps): 9 s on 16 vCPUs (AMD EPYC).", "r²SCAN+rVV10 single point with band energies (22 atoms, 3×3×3 k-mesh, bands at 27 k-points): 17 s on 16 vCPUs (AMD EPYC).", "r²SCAN+rVV10 single point with band energies (22 atoms, 3×3×3 k-mesh, bands at 3 k-points): 20 s on 4 vCPUs (AMD EPYC).", "Together these used 15 vCPU-minutes."]}}